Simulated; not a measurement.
{"formula": "Nb10Ga6C", "space_group": "P-31m", "property": "Raman spectrum", "method": {"name": "harmonic modes at Γ, from force constants by perturbation theory in r²SCAN", "program": "The DFT code, with our own scripts for the modes and their symmetries", "known_error": "In our tests on 8 metals, half of 23 measured Raman lines were met within 2.1%, but three were 13 to 15% off."}, "notes": ["Only a few kinds of bond are examined in naming a mode's motion, so it may also stretch others.", "The lines' areas aren't calculated.", "The k-points can move a metal's low modes far: in our tests a denser mesh raised one by half in one metal, and made a large imaginary one real in another."], "caution": "Some of these results are doubtful; see the notes after them.", "values": {"lines_allowed_by_symmetry": 12, "strongest_line_cm-1": null, "strongest_line_percent_of_area": null, "strongest_line_efficiency_1e-9_per_cm_per_sr": null, "total_efficiency_1e-9_per_cm_per_sr": null, "lines": [{"frequency_cm-1": 68, "symmetry": "Eg", "kinetic_energy_and_motion": "Nb 57%, Ga 43%"}, {"frequency_cm-1": 116, "symmetry": "Eg", "kinetic_energy_and_motion": "Nb 58%, Ga 42%"}, {"frequency_cm-1": 126, "symmetry": "A1g", "kinetic_energy_and_motion": "Nb 64%, Ga 36%; bends Nb₆C groups"}, {"frequency_cm-1": 144, "symmetry": "Eg", "kinetic_energy_and_motion": "Nb 78%, Ga 22%"}, {"frequency_cm-1": 164, "symmetry": "A1g", "kinetic_energy_and_motion": "Ga 61%, Nb 39%"}, {"frequency_cm-1": 166, "symmetry": "Eg", "kinetic_energy_and_motion": "Nb 94%; stretches Nb–C antisymmetrically"}, {"frequency_cm-1": 176, "symmetry": "Eg", "kinetic_energy_and_motion": "Nb 74%, Ga 26%"}, {"frequency_cm-1": 200, "symmetry": "A1g", "kinetic_energy_and_motion": "Nb 51%, Ga 49%"}, {"frequency_cm-1": 227, "symmetry": "A1g", "kinetic_energy_and_motion": "Ga 54%, Nb 46%"}, {"frequency_cm-1": 237, "symmetry": "Eg", "kinetic_energy_and_motion": "Nb 60%, Ga 40%"}, {"frequency_cm-1": 254, "symmetry": "Eg", "kinetic_energy_and_motion": "Ga 64%, Nb 36%"}, {"frequency_cm-1": 261, "symmetry": "Eg", "kinetic_energy_and_motion": "Ga 56%, Nb 44%"}], "optical_modes_by_where_symmetry_allows_them": {"Raman": "4A1g + 8Eg", "infrared": "6A2u + 8Eu", "neither Raman nor infrared": "2A1u + 4A2g"}}, "structure": {"cell": {"a": 7.742, "c": 5.271}, "sites": [["Nb", "2c", "1/3", "2/3", 0], ["Nb", "2d", "1/3", "2/3", 0.5], ["Nb", "6k", 0.2364, 0, 0.2473], ["Ga", "6k", 0.4004, 0, 0.7462], ["C", "1a", 0, 0, 0]], "relaxed_in": "r²SCAN", "starting_structure": "a guess, made by putting other elements into another crystal's structure, and relaxing or resizing it with learned potentials"}, "ground_state": {"method": "r²SCAN", "program": "dft", "energy_above_hull_meV_per_atom": 0, "magnetic_order": "none"}, "notes_on_the_results": {"notes": ["In r²SCAN the crystal has no gap, so any laser would be in resonance.", "A separate calculation of its harmonic spectrum, by frozen waves, found no imaginary mode at its own wavevectors."]}, "run_times": {"this_property": ["r²SCAN DFPT Γ-point phonons with their ground state (17 atoms, 490 k-points): 66 min on 16 vCPUs (Intel Xeon)."]}}